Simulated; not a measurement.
{"formula": "RbGaSi3O8", "space_group": "P-1", "property": "spin–orbit splittings at the band edges", "method": {"name": "r²SCAN with spin–orbit coupling", "program": "dft", "known_error": "In our tests on 11 semiconductors with no atom heavier than tellurium, r²SCAN's split-off energies were typically 5% under the measured ones (in Carrier and Wei, arXiv:cond-mat/0403409), while its gaps are usually too narrow, and its spin splittings have had only one test against measurement (Sakano et al., arXiv:1205.3005)."}, "notes": ["The bands, and so the gap, were made self-consistent with spin–orbit coupling, with no atom moved.", "The crystal has an inversion, which with time reversal keeps every level twofold, so no band's spins are split.", "Coordinates of k are in the reciprocal axes of the conventional cell.", "The remaining notes are on the crystal's structure and ground state.", "The gap in r²SCAN is typically 20 to 30% too narrow, by our tests."], "structure": {"cell": {"a": 7.326, "b": 7.764, "c": 8.073, "alpha": 111.08, "beta": 105.07, "gamma": 104.37}, "sites": [["Rb", "2i", 0.1442, 0.2958, 0.287], ["Ga", "2i", 0.2106, 0.8152, 0.2032], ["Si", "2i", 0.2387, 0.197, 0.8226], ["Si", "2i", 0.3308, 0.5995, 0.8453], ["Si", "2i", 0.3509, 0.8344, 0.6059], ["O", "2i", 0.0287, 0.1444, 0.8532], ["O", "2i", 0.199, 0.649, 0.9715], ["O", "2i", 0.2446, -0.0057, 0.6748], ["O", "2i", 0.257, 0.7158, 0.3746], ["O", "2i", 0.2712, 0.3583, 0.7369], ["O", "2i", 0.2756, 0.6612, 0.6719], ["O", "2i", 0.405, 0.0635, 0.2983], ["O", "2i", 0.4239, 0.2914, 0.0321]], "relaxed_in": "r²SCAN", "starting_structure": "a guess, made by putting other elements into another crystal's structure, and relaxing or resizing it with learned potentials"}, "values": {"r²SCAN_gap_without_the_coupling_eV": 5.32, "r²SCAN_gap_with_the_coupling_eV": 5.32, "valence_top_at": "zone-boundary point k = (0.5, 0, −0.5)", "conduction_bottom_at": "Γ", "valence_spin_splitting_meV": 0, "valence_spin_splitting_coefficient_α_eV_Å": 0, "conduction_spin_splitting_meV": 0, "conduction_spin_splitting_coefficient_α_eV_Å": 0}, "ground_state": {"method": "r²SCAN", "program": "dft", "energy_above_hull_meV_per_atom": 0, "magnetic_order": "none"}, "notes_on_the_results": {"notes": ["Without the coupling, neither edge is a threefold level that lies clear of the other bands, so no split-off energy is given."]}, "run_times": {"this_property": ["r²SCAN+SOC single point with band energies (26 atoms, 36 k-points, with a search for the band edges over many further k-points): 39 s on 16 vCPUs (Intel Xeon)."]}}